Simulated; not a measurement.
{"film": "amorphous Ga–Sn oxide (Ga:Sn = 1:1)", "defect": "one H in an oxygen vacancy", "series": "Single H atoms in oxygen vacancies in amorphous Ga–Sn oxide (Ga:Sn = 1:1), from site to site", "method": "Plane-wave PAW DFT in our DFT code, at the one k-point (¼, ¼, ¼) and at the film's own fixed lattice. r²SCAN found the structures, with the middle of a smooth cutoff at 330 eV in the searches and then at 540 eV. HSE06, DD-PBE0 and HISS are single points at those structures, at 510 eV. DD-PBE0 has 1/ε∞ = 0.279 of exact exchange, by the film's calculated ε∞, and HISS is a double range-separated hybrid. An even number of electrons was relaxed without spin, and then tested for a lower magnetic state in r²SCAN, but in the hybrids only at saddles with a narrow gap. \"HSE06, relaxed\" is no single point, but has each structure converged again in HSE06. At each charge DFT relaxed starting structures about the site, and for a full shell that stayed there a learned potential proposed more. The lowest form at the site was taken, which needn't be the lowest in the cell. Where hops were searched, it then settled, step by step, into any lower minimum that it reaches with its electrons kept, either over less than 0.2 eV or, if that minimum is no hop away, by a way no higher than its lowest hop. Values are for the settled form unless they say otherwise. Only forms with the H on metal were searched, and a hydroxyl beside trapped electrons may lie lower, as one did by 1.1 eV in r²SCAN in a cell of amorphous SnO₂. Further electrons count as the defect's if a metal within 4.2 Å of the H has a good share of them, so their trap may be a new bond beside it. Some starts at −1 moved metals, an O or the H by 1 to 3 Å to make room for one, and how fast such a form arises is unknown. The learned potential followed up only the first round of those starts, and only where that gave a new or lower form. A formation energy has the Fermi level at the conduction edge, counts O from ½O₂ and H from ½H₂ at rest, and has Kumagai and Oba's correction for a charge's images. A level (q/q′) is the Fermi level at which those charges tie. Levels are counted from the same method's conduction edge in the perfect cell, with its atoms at rest, so a negative one is in the gap and a positive one in the band. That edge is at Γ, from a 2×2×2 mesh. Electrons that spread over more than a quarter of the atoms are the band's, and give no value. Atoms' shares and charges, lengths and harmonic wavenumbers are r²SCAN's. A free energy adds the ideal gas and three modes for each atom that comes or goes, and no other change in the film's vibrations or edges. To see whether the glass itself had relaxed, each full shell's form was undone, with any missing O put back in the best of up to 25 holes. A form one hop away wasn't, and may include such a gain. It's the end of one of the lowest few hops, and others may end lower. A metal counts as bonded to O and to H within 2.35 and 2.2 Å for Ga and 2.6 and 2.35 Å for Sn. A bond to O is broken or made if it passes that by 0.15 Å on both sides. Coordinates are in Å from the O, the vacant site, the H or the middle of two H.", "film's_making": "The film is modelled by 6 cubic and periodic cells of 154 atoms, with no surface and no hydrogen of their own. They're fully oxidised (Ga at +3, Sn at +4), so no cation dopes them, and they have no carriers. A learned potential cooled each from a melt, at 30 K/ps from 1,900 to 700 K, at no pressure. Its cations began mixed at random, and cells so small can't show whether they would separate. r²SCAN relaxed the cells to zero pressure, though a cube keeps a shear stress, mostly of 1 to 2 GPa, and aged them: it put a vacancy (neutral, and +2) or a proton at each O, or a hydride beside each metal atom, relaxed, undid that and relaxed again, and kept forms that were over 0.04 eV lower with no O–O or metal–metal bond. A wider search can still find lower ones. A sputtered or ALD film isn't made so, and its structure may differ.", "known_errors": "A random sample of defects was repeated, across some tens of amorphous oxides of In or Sn with various other cations. At the same structures, 34 r²SCAN levels differed in VASP by 0.03 eV, and 70 formation energies by 0.05 (root mean squares; 2 and 4% of the gap). From each method's conduction edge, 136 levels lay on average 0.53 eV higher in r²SCAN than in the RPA with G₀W₀'s edge, and 0.38 higher in HSE06 (20 and 14% of G₀W₀'s gap). DD-PBE0's and HISS's differed from the RPA's by 2 and 4% of it (root mean squares), though their gaps are 19 and 23% wider. None of those was a one-electron level, or that of a hydroxyl's own search. The following tests are of the same methods in amorphous In–Ga–Zn oxides, and not in this film. At 34 sites r²SCAN's search was repeated with twice the effort and another seed. Of their 60 forms, 49 kept their energy within 0.05 eV. Seven came out lower, by up to 0.4 eV (about 30% of r²SCAN's gap), and four higher, by up to 0.75. Forms in five compositions were relaxed again in cells eight times as large, in r²SCAN at the lower cutoff and with no new search. Some bare vacancies then gave their electrons to the band, and fell by 0.4 to 1.5 eV (30% of r²SCAN's gap or more), so the small cell can hold forms that a film wouldn't. They were all three neutral ones whose filled level lay within 0.3 eV of the conduction edge, three of 13 from there to 0.7, and seven of nine at +1 within 0.6, but none of 13 deeper forms. With electrons kept at the defect, 39 levels moved by 0.05 eV (root mean square; 4% of that gap), and 81 formation energies by 0.06, but 20 others, in which more than five atoms move over 0.5 Å, by 0.18 (15%). Those tests were made before starts that rearrange the film were added at −1. With about twice the starts, that form's energy then stayed within 0.05 eV at 11 of 16 sites, fell at two, by up to 0.7 eV (about half of r²SCAN's gap), and rose at three, by up to 0.5. In cells eight times as large, 20 forms with two electrons trapped beside one H were relaxed again too. Five of the nine whose filled level lay over r²SCAN's conduction edge or within 0.3 eV of it gave them to the band, but none of 11 deeper ones. With their electrons kept, their levels moved by 0.05 eV (root mean square; 3% of r²SCAN's gap).", "lab_check": "Nothing that this method gives for defects in this film has been checked against measurements. Against six measured amorphous oxides with Sn or Mg, HSE06's gaps were on average 31% too narrow, and HISS's and DD-PBE0's 12 and 15% off (root mean squares). What follows is of the same method in oxides of In, Ga and Zn alone. We found no measured thermodynamic level or formation energy of this defect in an amorphous film, so those and their trends with composition are unchecked. In crystalline ZnO, r²SCAN makes H on an O site a shallow donor, as is observed. Five of hydrogen's harmonic wavenumbers in crystalline ZnO and In₂O₃ were 5.3% from measured ones in r²SCAN (root mean square, with the stretches' anharmonicity taken out), which just misses our bar of 5%. This defect's two were 8% low and 5% high. HSE06's gap of amorphous InGaZnO₄ is 21% under measured ones, and DD-PBE0's and HISS's are 8 to 9% over.", "cell": {"atoms": "Ga28 Sn28 O98", "side_Å": 12.33, "film's_density_g/cm³": 5.95}, "site": "cell 4, site 135 (Ga3), an O that was chosen at random, apart from its cell's others", "that_O_in_the_perfect_film": {"its_metals_(and_how_many_O_each_has)": "Ga at 1.77 Å (4 O), Ga at 1.90 Å (5 O), Ga at 1.96 Å (6 O)", "Bader_charge_e": -1.32, "electron's_potential_energy_over_the_mean_at_O_eV": 0.16, "atoms_within_3.5_Å_xyz": "O 0.00 0.00 0.00; Ga -1.13 0.27 1.33; Ga 0.82 1.36 -1.04; Ga 0.61 -1.70 -0.76; O 1.37 -0.38 -2.05; O 2.14 -1.56 0.49; O -0.91 -1.63 -2.00; O 2.20 1.65 0.19; O -1.09 1.08 -2.39; O -1.85 -1.33 1.92; O -0.37 1.31 2.67; Ga 2.90 0.07 0.98; O -2.40 1.59 1.12; O -0.17 3.05 -0.78; O -0.08 -3.28 0.08; O -3.23 -0.37 -0.74; Ga -2.30 -0.37 -2.45"}, "cell's_gap_eV": {"r²SCAN": 1.5, "HSE06": 2.56, "DD-PBE0": 3.56, "HISS": 3.58, "HSE06, relaxed": 2.64}, "calculated_static_permittivity_in_the_correction": 12.2, "charges": [{"charge": "+1", "starting_structures": "24", "hydrogen_is": "H on metal", "hydrogen": [{"nearest_O_Å": 2.352, "its_metals": "Ga at 1.54 Å (3 O), Ga at 2.11 Å (5 O)", "Bader_charge_e": -0.43}], "from_the_chosen_site_Å": 0.2, "film's_change": {"furthest_move": "Ga by 0.32 Å", "bonds_broken": "1 Ga–O"}, "atoms_within_3.5_Å_xyz": "H 0.00 0.00 0.00; Ga -0.92 0.27 1.21; Ga 0.82 -1.76 -0.83; Ga 1.21 1.57 -1.16; O 1.45 -0.20 -1.84; O -0.71 -1.58 -2.02; O 2.22 -1.48 0.50; O -0.91 1.11 -2.39; O -1.65 -1.31 1.87; O -0.15 1.27 2.57; O 2.34 1.69 0.26; O -2.20 1.60 1.06; O 0.05 3.07 -0.82; O -3.07 -0.37 -0.77; Ga 3.10 0.10 0.98; O 0.11 -3.26 0.06; Ga -2.15 -0.34 -2.46", "H's_wavenumbers_cm⁻¹": [2033, 677, 594], "formation_energy_eV": {"r²SCAN": 3.13, "HSE06": 3.12, "DD-PBE0": 3.55, "HISS": 3.67, "HSE06, relaxed": 3.25}, "of_which_the_images'_correction_in_r²SCAN_eV": 0.11, "to_add_for_a_free_energy_eV": {"for its O, against 0.2 bar of O₂": {"100 °C": -0.41}, "for its H, against 0.05 bar of H₂": {"100 °C": 0.32}, "note": "Those two gases can't be in equilibrium together. In H₂, water sets a far lower potential for O, which wasn't calculated."}}, {"charge": "0", "starting_structures": "10, of which 9 gave electrons to the conduction band", "hydrogen_is": "H on metal", "hydrogen": [{"nearest_O_Å": 2.343, "its_metals": "Ga at 1.54 Å (3 O), Ga at 1.93 Å (5 O)", "Bader_charge_e": -0.44}], "trapped_electrons": {"of_the_highest_filled_level": "Sn with 5 O has 21% (and gains 0.42 e), Sn with 5 O has 13% (and gains 0.24 e)", "closest_of_those_metals": "Sn–Sn at 3.28 Å, against 3.52 in the perfect film"}, "from_the_chosen_site_Å": 0.24, "film's_change": {"furthest_move": "O by 1.83 Å", "move_over_0.5_Å": "2 O", "bonds_broken": "1 Ga–O and 1 Sn–O", "bonds_made": "1 Sn–O"}, "trapped_electrons'_Kohn–Sham_level_eV": {"r²SCAN": -0.7, "HSE06": -1.25, "DD-PBE0": -2.14, "HISS": -1.87, "HSE06, relaxed": -1.3}, "formation_energy_eV": {"r²SCAN": 4.93, "HSE06": 4.91, "DD-PBE0": 4.96, "HISS": 5.29, "HSE06, relaxed": 4.94}}, {"charge": "−1", "starting_structures": "117, of which 62 gave electrons to the conduction band and 9 trapped their charge elsewhere in the film", "hydrogen_is": "H on metal", "hydrogen": [{"nearest_O_Å": 2.363, "its_metals": "Ga at 1.54 Å (3 O), Ga at 1.93 Å (5 O)", "Bader_charge_e": -0.44}], "trapped_electrons": {"of_the_highest_filled_level": "Sn with 5 O has 18% (and gains 0.64 e), Sn with 5 O has 15% (and gains 0.48 e)", "closest_of_those_metals": "Sn–Sn at 2.92 Å, against 3.52 in the perfect film"}, "from_the_chosen_site_Å": 0.26, "film's_change": {"furthest_move": "O by 1.98 Å", "move_over_0.5_Å": "2 O and 1 Sn", "bonds_broken": "1 Ga–O and 1 Sn–O", "bonds_made": "1 Sn–O"}, "atoms_within_3.5_Å_xyz": "H 0.00 0.00 0.00; Ga -0.91 0.31 1.21; Ga 0.92 -1.48 -0.83; O 1.52 0.03 -1.81; Ga 1.26 1.78 -1.22; O -0.56 -1.44 -2.12; O 2.34 -1.29 0.50; O -1.65 -1.26 1.85; O -0.09 1.32 2.53; O -0.92 1.27 -2.41; O -2.13 1.68 1.04; O 0.23 -2.99 0.08; O 2.41 1.87 0.20; O -2.98 -0.36 -0.82; Ga -2.07 -0.24 -2.52; O 0.12 3.20 -0.84; Ga 3.24 0.30 0.89", "H's_wavenumbers_cm⁻¹": [2073, 722, 578], "trapped_electrons'_Kohn–Sham_level_eV": {"r²SCAN": -0.81, "HSE06": -1.43, "DD-PBE0": -2.31, "HISS": -2.03, "HSE06, relaxed": -1.57}, "formation_energy_eV": {"r²SCAN": 4.52, "HSE06": 4.21, "DD-PBE0": 3.84, "HISS": 4.17, "HSE06, relaxed": 4.14}, "of_which_the_images'_correction_in_r²SCAN_eV": 0.06, "to_add_for_a_free_energy_eV": {"for its O, against 0.2 bar of O₂": {"100 °C": -0.41}, "for its H, against 0.05 bar of H₂": {"100 °C": 0.32}, "note": "Those two gases can't be in equilibrium together. In H₂, water sets a far lower potential for O, which wasn't calculated."}}], "level_(+1/−1)_from_the_conduction_edge_eV": {"r²SCAN": 0.7, "HSE06": 0.55, "DD-PBE0": 0.14, "HISS": 0.25, "HSE06, relaxed": 0.45}, "stable_charge_at_the_conduction_edge,_before_any_hop": {"r²SCAN": "+1", "HSE06": "+1", "DD-PBE0": "+1", "HISS": "+1", "HSE06, relaxed": "+1"}, "those_methods_agree_on_it": true, "formation_energy_of_this_site's_vacancy_with_no_H,_before_any_settling_elsewhere,_by_charge_eV": {"+2": {"r²SCAN": 3.44, "HSE06": 3.63, "DD-PBE0": 4.55, "HISS": 4.9, "HSE06, relaxed": 3.84}, "0": {"r²SCAN": 3.71, "HSE06": 3.44, "DD-PBE0": 3.47, "HISS": 3.68, "HSE06, relaxed": 3.47}}, "energy_of_filling_it_from_H₂,_for_each_H,_with_electrons_at_the_conduction_edge_eV": {"from charge 0 to +1": {"r²SCAN": -0.58, "HSE06": -0.33, "DD-PBE0": 0.08, "HISS": -0.01, "HSE06, relaxed": -0.22}, "from charge +2 to +1": {"r²SCAN": -0.31, "HSE06": -0.51, "DD-PBE0": -1.0, "HISS": -1.23, "HSE06, relaxed": -0.59}}, "repeats": [{"method": "Exact exchange with RPA correlation in our DFT code, on r²SCAN's orbitals, with a screening cutoff of 200 eV and at the same k-point and structures. The program warns of so coarse a mesh, but in one InGaZnO₄ cell a 2×2×2 one moved a level and two barriers by under 0.01 eV (about 1% of a barrier). The gap and the edge are G₀W₀'s, on r²SCAN, with a 2×2×2 mesh and a screening cutoff of 100 eV, and the images' correction is r²SCAN's.", "cell's_gap_eV": 2.98, "level_(+1/−1)_from_the_conduction_edge_eV": 0.13}], "notes": ["At charge 0, the program warns of unconfirmed_state in HSE06, DD-PBE0 and HISS.", "At charge −1, a start whose charge was trapped further off, and so doesn't count as this defect's, lay 0.3 eV lower in the search."], "note_on_the_runs": "A run of rough relaxations has up to four, with the time of all and the steps of the longest.", "run_times": ["rough r²SCAN relaxations of a search, in our DFT code, 59 runs (154 atoms): 63 to 2,456 s each on 4 vCPUs (AMD EPYC, AMD EPYC 9755, Intel Xeon).", "relaxations with a learned potential, and not DFT, 2 runs (154 atoms): 3 to 4 s each on one shared H100.", "r²SCAN relaxation and single point, in our DFT code, 5 runs (154 atoms): 167 to 727 s each on 8 vCPUs (AMD EPYC, AMD EPYC 9755, Intel Xeon).", "single points in HSE06, DD-PBE0, HISS, with the search for lower states, in our DFT code, 3 runs (154 atoms): 551 to 1,383 s each on 16 vCPUs (AMD EPYC, Intel Xeon).", "HSE06 relaxation and single point, in our DFT code, 3 runs (154 atoms): 476 to 537 s each on 16 vCPUs (AMD EPYC, Intel Xeon).", "r²SCAN force constants by finite differences, in our DFT code, 3 runs (154 atoms): 202 to 317 s each on 8 vCPUs (AMD EPYC 9755, Intel Xeon).", "single points in HSE06, DD-PBE0, HISS, with the search for lower states, in our DFT code, 2 runs (154 atoms): 37 to 185 s each on one H100.", "HSE06 relaxation and single point, in our DFT code, 2 runs (154 atoms): 32 to 75 s each on one H100.", "the molecule O₂ in each method, in our DFT code (2 atoms): 69 s on one H200.", "the molecule H₂ in each method, in our DFT code (2 atoms): 52 s on one H200.", "single point with r²SCAN, then GW, in our DFT code (154 atoms): 40 s on one H100.", "single point with r²SCAN, then the RPA, in our DFT code, 2 runs (154 atoms): 67 s each on one H100.", "single points in r²SCAN, HSE06, DD-PBE0, HISS, with the search for lower states, in our DFT code (154 atoms): 2,150 s on 32 vCPUs (AMD EPYC).", "single points in HSE06, with the search for lower states, in our DFT code (154 atoms): 37 s on one H100."]}